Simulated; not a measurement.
{"formula": "Cu5FeS4", "space_group": "Pm", "property": "band gap", "method": {"name": "HSE06, without phonons or spin–orbit coupling", "program": "dft", "known_error": "In our tests on 44 magnetic insulators of 3d metals, HSE06 missed the measured gap, mostly an edge of absorption, by 0.7 eV on average, and was usually too wide."}, "notes": ["Whether the gap is direct is judged in the zone of the magnetic cell, which is twice as large as the crystal's primitive cell and folds its bands.", "HSE06 can open a false gap in a magnetic chalcogenide, pnictide or intermetallic compound of V, Cr, Fe, Co or Ni that is really a metal, or make a real gap far too wide: in one of our tests three times the measured one.", "The remaining notes are on the crystal's structure and ground state.", "r²SCAN can give a metal moments that are too large, or that the real one lacks, and can choose the wrong order."], "caution": "The crystal's structure or ground state is in some doubt; see the notes after the results.", "values": {"band_gap_eV": 0.66, "gap_type": "indirect", "least_direct_gap_eV": 0.84}, "measured": ["Measured on Cu5FeS4 (Pbca): band gap 1.0 eV."], "structure": {"cell": {"a": 6.595, "b": 3.838, "c": 6.62, "beta": 108.9}, "sites": [["Cu", "1a", 0, 0, 0], ["Cu", "1a", 0.241, 0, 0.7375], ["Cu", "1a", 0.4958, 0, 0.4785], ["Cu", "1b", 0.764, 0.5, 0.7438], ["Cu", "1b", 1.0002, 0.5, 0.4763], ["Fe", "1b", 0.5112, 0.5, 1.0083], ["S", "1a", 0.3753, 0, 0.116], ["S", "1a", 0.8714, 0, 0.6016], ["S", "1b", 0.3846, 0.5, 0.6301], ["S", "1b", 0.8745, 0.5, 0.1162]], "relaxed_in": "r²SCAN", "starting_structure": "a calculated one from the Alexandria database"}, "ground_state": {"method": "r²SCAN", "program": "dft", "energy_above_hull_meV_per_atom": 61, "band_gap_eV": 0.0, "magnetic_order": "antiferromagnetic"}, "notes_on_the_results": {"notes": ["The structure was relaxed as a metal's, since r²SCAN leaves it no gap.", "The remaining notes are on the crystal's structure and ground state.", "The ground state's bands, in r²SCAN, touch or overlap only slightly, and that functional can close a real gap."]}, "run_times": {"this_property": ["HSE06 single point with band energies, 3 runs (20 atoms, 48 k-points, spin-polarised): from 2.9 min (bands at 9 k-points) to 3.5 min (bands at 10 k-points) on 16 vCPUs, summing to 9.5 min.", "HSE06 single point with band energies (20 atoms, 48 k-points, bands at 11 k-points, spin-polarised): 7.4 min on 32 vCPUs (Intel Xeon).", "PBEsol+U single point, 2 runs (20 atoms, 8 k-points, spin-polarised): 12 to 15 s each on 4 vCPUs (Intel Xeon).", "PBEsol+U search for the lowest filling of the orbitals (20 atoms, 8 k-points, spin-polarised, light settings): 3.8 min on 4 vCPUs (Intel Xeon).", "Together these used 6.8 vCPU-hours."]}}